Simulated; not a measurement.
{"formula": "YOF", "space_group": "P4/nmm", "property": "surface energy and band edges", "of": {"face": "(0 0 1)", "termination": "half a plane of F, with Y at 1.57 Å beneath it as cut"}, "method": {"name": "r²SCAN on a slab, with HSE06 for the band edges that are marked so", "program": "dft", "known_error": "In our tests on ten faces, ionisation energies were on average 0.4 eV off in HSE06 and 0.8 in r²SCAN, and up to 1.1 and 1.7 too low (MgO), and seven faces' affinities 0.3 and 0.4 eV off on average, and up to 0.9 and 1.2; the surface energy is untested."}, "notes": ["The band edges are the crystal's own, and leave out the face's states in the gap.", "The cut leaves half of one plane on each side, and a face that ends in a whole plane can have very different values.", "The cut breaks 27.2 Y–F (2.48 Å) bonds per nm², for the two new faces together.", "The slab is bare and stoichiometric. A learned potential (PET-OMat) chose its cut and starting positions, from which r²SCAN relaxed it, with its middle held. A reconstruction may have been missed.", "The remaining notes are on the crystal's structure and ground state.", "A real form can lie above another if it is made at high pressure or temperature. DFT can also misrank two forms, as r²SCAN puts rutile above anatase, and hcp Co above bcc.", "The gap in r²SCAN is typically 20 to 30% too narrow, by our tests."], "values": {"surface_energy_J_per_m2": 1.02, "ionisation_energy_eV": 7.2, "electron_affinity_eV": 1.61, "ionisation_energy_hse06_eV": 7.94, "electron_affinity_hse06_eV": 1.3, "gap_at_face_eV": 5.12, "empty_surface_states_below_conduction_bottom_eV": 0.47, "tensile_surface_stress_averaged_over_directions_N_per_m": 0.5, "outer_atoms_move_out_from_slab_middle_A": {"F": -0.25}}, "structure": {"origin_choice": 2, "cell": {"a": 3.833, "c": 5.45}, "sites": [["Y", "2c", 0.25, 0.25, 0.2113], ["O", "2a", 0.75, 0.25, 0], ["F", "2b", 0.75, 0.25, 0.5]], "relaxed_in": "r²SCAN", "starting_structure": "a calculated one from the Materials Project", "slab": {"atoms": 24, "thickness_A": 21.8, "surface_cell": {"a": 3.83, "b": 3.83, "gamma": 90.0}}}, "ground_state": {"method": "r²SCAN", "program": "dft", "energy_above_hull_meV_per_atom": 17, "magnetic_order": "none"}, "notes_on_the_results": {"notes": ["The remaining notes are on the crystal's structure and ground state.", "The crystal lies 17 meV per atom above another structure of this formula, a measured one (COD 2106385) in space group R-3m."]}, "run_times": {"this_property": ["The learned potential PET-OMat, first guess at the structure, which DFT may not use (6 atoms): 9 s on 4 vCPUs (Intel Xeon).", "The learned potential PET-OMat, screening and relaxations of candidate slabs, 3 runs (at most 128 atoms): from 34 s (1 face) to 4.6 min (12 faces) on 16 vCPUs (AMD EPYC), summing to 6.1 min.", "r²SCAN relaxation in a fixed cell, 8 runs (cell with vacuum): from 7 s (18 atoms, 25 k-points, 4 steps) to 43 s (72 atoms, 10 k-points, 6 steps) on 16 vCPUs, summing to 2.1 min.", "r²SCAN single point, 5 runs (cell with vacuum): from 8 s (36 atoms, 24 k-points) to 38 s (72 atoms, 12 k-points) on 16 vCPUs (AMD EPYC), summing to 88 s.", "r²SCAN single point, 11 runs: from 4 s (6 atoms, 168 k-points) to 39 s (48 atoms, 8 k-points, cell with vacuum) on 4 vCPUs (AMD EPYC), summing to 2.4 min.", "r²SCAN single point with band energies, 4 runs (cell with vacuum): from 13 s (24 atoms, 36 k-points, bands at 39 k-points) to 75 s (72 atoms, 12 k-points, bands at 21 k-points) on 16 vCPUs (AMD EPYC), summing to 2.2 min.", "r²SCAN single point with band energies, 2 runs (6 atoms, bands at 1 k-point): 4 s (64 k-points) and 4 s (108 k-points) on 4 vCPUs (AMD EPYC).", "HSE06 single point with band energies (6 atoms, 64 k-points, bands at 4 k-points): 8 s on 16 vCPUs (AMD EPYC).", "HSE06 single point, 4 runs (cell with vacuum): from 56 s (18 atoms, 16 k-points) to 12 min (48 atoms, 8 k-points) on 16 vCPUs (AMD EPYC), summing to 18 min.", "Together these used 8.3 vCPU-hours.", "These runs were for 4 cuts of its faces together."]}}